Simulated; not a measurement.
{"formula": "Ca3Pt2Au", "space_group": "Cmmm", "property": "plasma frequency and Fermi velocity", "method": {"name": "r²SCAN", "program": "The DFT code and BoltzTraP2 26.3.1", "known_error": "In our tests on 28 metals, its plasma frequencies missed the measured ones by 13% in the median and were mostly too high, most of all in the magnets Fe and FeSn, at 1.7 and 2.6 times the measured."}, "notes": ["BoltzTraP2 interpolated the bands from 288 irreducible k-points. The sums over the Fermi surface are at 300 K, without spin–orbit coupling. The plasma frequency is Drude's, unscreened. All electrons are taken to have one mean free path λ, which isn't calculated. Correlations that make electrons heavier are left out."], "values": {"plasma_frequency_eV": 5.1, "rms_fermi_velocity_1e5_m_per_s": 8.97, "resistivity_times_mean_free_path_1e-16_ohm_m2": 18.0, "lowest_plasma_frequency_eV": 5.0, "highest_plasma_frequency_eV": 5.26, "resistivity_times_mean_free_path_along_best_axis_1e-16_ohm_m2": 15.7, "resistivity_times_mean_free_path_along_worst_axis_1e-16_ohm_m2": 19.6}, "structure": {"cell": {"a": 4.969, "b": 14.851, "c": 3.533}, "sites": [["Ca", "2a", 0, 0, 0], ["Ca", "4i", 0, 0.3272, 0], ["Pt", "4j", 0, 0.1635, 0.5], ["Au", "2c", 0.5, 0, 0.5]], "relaxed_in": "r²SCAN", "starting_structure": "a calculated one from the Alexandria database"}, "ground_state": {"method": "r²SCAN", "program": "dft", "energy_above_hull_meV_per_atom": 33, "magnetic_order": "none"}, "notes_on_the_results": {"notes": ["The plasma frequency is 5.26 eV along c, 5.05 along a and 5.00 along b, with a root mean square of 5.10. On their own k-mesh, these sums have 0.27 states per eV and atom at the Fermi level.", "The resistivity times λ is 15.7 × 10⁻¹⁶ Ω m² along c, 19.4 along a and 19.6 along b, with a harmonic mean of 18.0."]}, "run_times": {"this_property": ["r²SCAN single point with band energies (6 atoms, 336 k-points, bands at 112 k-points): 13 s on 4 vCPUs (AMD EPYC).", "r²SCAN single point with band energies, 2 runs (6 atoms, 336 k-points): 7 s (bands at 320 k-points) and 9 s (bands at 288 k-points) on 16 vCPUs (AMD EPYC).", "BoltzTraP2, band interpolation and Boltzmann transport, 2 runs (6 atoms): 7 s (4 bands, 112 irreducible k-points) and 13 s (5 bands, 288 irreducible k-points) on 4 vCPUs (AMD EPYC).", "Together these used 6.5 vCPU-minutes."]}}